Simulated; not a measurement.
{"formula": "CoCr(PO4)2", "space_group": "P2_1/m", "property": "orbital make-up of the electronic states", "method": {"name": "r²SCAN+U (U = 2.3 eV on Co and 1 eV on Cr), with Löwdin's projections of the states", "program": "our DFT code", "known_error": "In our tests on eleven compounds of Cr to Ni, VASP's U, which acts on other orbitals than our DFT code's, gave the d states 1 to 9 points more of the valence edge, in one made the lowest empty state another band's, and moved the d states' centre up by up to 0.4 eV and the anion's p down by up to 0.6 in the five where those were compared, while another choice of orbitals often changes a share by 10 to 60% of itself."}, "notes": ["Our DFT code projects the states on free atoms' orbitals, made orthogonal by Löwdin's method, and our own script averages over energy, so counts and shares are approximate.", "A shell's centre is the mean energy of the middle 80% of its filled states, over all its element's atoms, and its marks are the means around their 10% and 90% points. Its count includes its share of the bonds, so a formally empty shell has one too.", "What a shell has below the lowest energy that is counted, as in the 2s bands of N, O and F, is left out, so its count can be short.", "Energies are from the valence-band top, and states are counted down to −12 eV. A shell may have gaps between its marks, so its centre is a mean and needn't be a level. Weight in a distant band can pull a mark far out, and the centre too.", "The U lowers the filled states of the shell that it acts on and raises the empty ones, so these figures depend on its size.", "The shares of the highest filled and the lowest empty state are means over any states that are degenerate with them. Those within 0.3 eV can differ, since a flatter band nearby can outweigh that state.", "The rest of the states lies in shells that aren't named, such as most elements' outer s, or in no orbital, as between the atoms. Most metals' empty p shells aren't projected on, so their neighbours' counts and shares take in part of that weight.", "The remaining notes are on the crystal's structure and ground state.", "In our tests on oxides, the gap in r²SCAN with a U missed measured ones by 0.5 eV on average, and was about as often too wide as too narrow.", "r²SCAN+U can choose the wrong magnetic order, or give one to a crystal that really has none."], "caution": "The crystal's structure or ground state is in some doubt; see the notes after the results.", "structure": {"cell": {"a": 4.75, "b": 5.713, "c": 9.666, "beta": 92}, "sites": [["Co", "2e", 0.0478, 0.25, 0.2317], ["Cr", "2e", 0.4454, 0.25, 0.7301], ["P", "2e", 0.6157, 0.25, 0.4118], ["P", "2e", 0.8881, 0.25, 0.9088], ["O", "2e", 0.1996, 0.25, 0.8849], ["O", "2e", 0.2976, 0.25, 0.3824], ["O", "2e", 0.6752, 0.25, 0.566], ["O", "2e", 0.8422, 0.25, 0.0647], ["O", "4f", 0.2406, 0.5392, 0.6617], ["O", "4f", 0.2736, 0.5427, 0.1637]], "relaxed_in": "r²SCAN+U (U = 2.3 eV on Co and 1 eV on Cr)", "starting_structure": "a calculated one from the Alexandria database"}, "values": {"filled_shells": {"Co 3d": {"electrons_per_atom": 6.8, "centre_eV": -5.29, "lower_mark_eV": -7.8, "upper_mark_eV": -1.9}, "Cr 3d": {"electrons_per_atom": 4.0, "centre_eV": -2.28, "lower_mark_eV": -5.9, "upper_mark_eV": -0.3}, "P 3p": {"electrons_per_atom": 1.0, "centre_eV": -5.88, "lower_mark_eV": -7.3, "upper_mark_eV": -3.0}, "O 2p": {"electrons_per_atom": 5.0, "centre_eV": -3.72, "lower_mark_eV": -7.3, "upper_mark_eV": -1.3}}, "shares_within_0.3_eV_of_the_valence_band_top_percent": {"O 2p": 49, "Cr 3d": 44, "Co 3d": 3, "P 3p": 1, "the rest": 3}, "shares_within_0.3_eV_of_the_conduction_band_bottom_percent": {"Co 3d": 80, "O 2p": 17, "Cr 3d": 1, "P 3p": 1, "the rest": 1}, "shares_of_the_highest_filled_state_percent": {"O 2p": 53, "Cr 3d": 42, "Co 3d": 2, "the rest": 2}, "shares_of_the_lowest_empty_state_percent": {"Co 3d": 83, "O 2p": 15, "P 3p": 1, "the rest": 1}, "other_spins_edge_below_the_valence_band_top_eV": 0.8, "other_spins_edge_above_the_conduction_band_bottom_eV": 3.33, "top_and_bottom_have_opposite_spins": false}, "ground_state": {"method": "r²SCAN+U", "program": "our DFT code", "energy_above_hull_meV_per_atom": 36, "magnetic_order": "ferrimagnetic", "kind_of_order_is_decided_in_this_method": false}, "notes_on_the_results": {"notes": ["The remaining notes are on the crystal's structure and ground state.", "The magnetic order is undecided, since the lowest states are too close to rank with confidence.", "The gap depends on the order: in r²SCAN+U and on the same k-points, another state, with opposed spins and no net moment, has a gap that is 0.14 eV wider.", "The electrons with a U may settle in several states, and this is the lowest that a search found in this cell."]}, "run_times": {"this_property": ["Our DFT code, r²SCAN+U single point with density of states (24 atoms, 90 k-points, 720-point k-mesh for the density of states, spin-polarised): 1.8 min on 16 vCPUs (AMD EPYC)."]}}